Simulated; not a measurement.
{"formula": "MnNbVO6", "space_group": "Cm", "property": "lattice thermal conductivity", "of": {"temperature_K": 300}, "method": {"name": "the phonons' Boltzmann equation with three-phonon, four-phonon and isotope scattering but none by spins, and wave-like tunnelling between branches, on forces from r²SCAN+U", "program": "The DFT code, phono3py 4.13 and FourPhonon 1.3, with our own scripts for the force constants", "known_error": "In our test of r²SCAN near 300 K on 7 crystals with such strongly damped phonons, it was typically a factor of 1.4 from the measured value, and mostly too low. None of those was a metal or a magnet, or held hydrogen."}, "notes": ["Nb and V are ordered here on sites with like surroundings, over which a real sample may mix them at random. The conductivity is the ordered model's. Scattering by disorder is left out, so the disordered alloy's may be several times lower, above all where it mixes unlike masses.", "The conductivity is a mean over directions, for the perfect lattice as it is at 0 K, whether or not that survives to this temperature.", "The force constants were fitted to the forces in 78 randomly displaced supercells, with Born charges found by perturbation theory with PBEsol+U, on the crystal as relaxed in that, with a U of 3.9 eV on Mn and 2.4 eV on V.", "The forces are those of the antiferromagnetic state that was calculated, at 0 K. Heat that the spins carry is left out, and so is their scattering of phonons. That scattering would lower the lattice's part, above all where the spins are disordered. In our test at 300 K, MnF₂, MnO and MnTe, and NiO and Fe₂O₃ with a U, came out at 0.7 to 1.4 times their measured conductivities, but Cr₂O₃ at 3.4 times.", "The strongest bonds set the cubic forces' share, which says little of a loosely held atom.", "The carriers' medians are weighted by the heat that each mode carries, and that of the free path needn't be the product of the other two. These medians follow whichever modes still carry the heat, so more scattering can raise them.", "Branches are counted from the lowest at each wavevector.", "The phonons' mesh has 1,050 wavevectors, and a listed mode's share of the heat is that of all its equivalent wavevectors together. The modes nearest Γ also stand for the longer waves that the mesh misses, so their shares, and those of the lowest frequencies, depend on the mesh.", "Tunnelling between branches is in the conductivity, and is left out of the shares of the heat and of the medians.", "The heat capacity and the diffusivity too are the vibrations' alone.", "Wavevectors q are in the reciprocal axes of the conventional cell.", "The remaining notes are on the crystal's structure and ground state.", "In our tests on oxides of divalent Mn or Ni, the gap in r²SCAN with a U was mostly too narrow, by up to 1.8 eV.", "r²SCAN+U can choose the wrong magnetic order, or give one to a crystal that really has none."], "caution": "Some of these results are doubtful; see the notes after them.", "structure": {"cell": {"a": 9.576, "b": 3.645, "c": 6.77, "beta": 114.39}, "sites": [["Mn", "2a", 0, 0, 0], ["Nb", "2a", 0.1835, 0, 0.6362], ["V", "2a", 0.8145, 0, 0.3481], ["O", "2a", 0.0184, 0, 0.7059], ["O", "2a", 0.3053, 0, 0.4169], ["O", "2a", 0.3506, 0, 0.8943], ["O", "2a", 0.663, 0, 0.1104], ["O", "2a", 0.6942, 0, 0.5458], ["O", "2a", 0.9713, 0, 0.2912]], "relaxed_in": "r²SCAN+U (U = 1.7 eV on Mn and 1 eV on V)", "starting_structure": "a calculated one from the Open Quantum Materials Database"}, "values": {"conductivity_W_per_m_K": 2.4, "conductivity_by_axis_W_per_m_K": {"a": 2.2, "b": 3.3, "c": 1.9}, "principal_conductivities_W_per_m_K": [1.7, 2.2, 3.3], "isotopically_pure_conductivity_W_per_m_K": 2.4, "conductivity_in_100_nm_grains_W_per_m_K": 2.1, "conductivity_by_axis_within_one_100_nm_grain_W_per_m_K": {"a": 1.7, "b": 3.1, "c": 1.6}, "frequency_below_which_heat_is_carried_in_100_nm_grains_cm-1": {"50%": 101, "90%": 498}, "percent_of_heat_by_the_lowest_three_branches_in_100_nm_grains": 53, "lattice_thermal_diffusivity_mm2_per_s": 0.92, "isochoric_heat_capacity_MJ_per_m3_K": 2.6, "heat_carriers": {"median_free_path_nm": 4.3, "median_speed_km_per_s": 3.1, "median_lifetime_ps": 1.6, "percent_of_heat_capacity_that_carries_half_the_heat": 1.7}, "frequency_below_which_heat_is_carried_cm-1": {"50%": 81, "90%": 464}, "percent_of_heat_by_frequency_cm-1": {"0 to 100": 57, "100 to 200": 16, "200 to 300": 7, "300 to 400": 9, "400 to 500": 3, "500 to 600": 4, "over 600": 5}, "percent_of_heat_by_branch": {"1": 18, "2": 24, "3": 18, "4": 3, "5": 3, "6": 3, "7 to 27": 31}, "modes_that_carry_the_most_heat": [{"branch": 1, "at": "q = (1/5, 0, −1/7)", "equivalent_wavevectors": 2, "frequency_cm-1": 27, "speed_km_per_s": 3.1, "lifetime_ps": 47, "percent_of_heat": 3.5}, {"branch": 2, "at": "q = (1/5, 0, −1/7)", "equivalent_wavevectors": 2, "frequency_cm-1": 29, "speed_km_per_s": 3.9, "lifetime_ps": 24, "percent_of_heat": 2.9}, {"branch": 3, "at": "q = (1/5, 0, −1/7)", "equivalent_wavevectors": 2, "frequency_cm-1": 52, "speed_km_per_s": 6.0, "lifetime_ps": 10, "percent_of_heat": 2.8}, {"branch": 3, "at": "q = (1/5, 0, 0)", "equivalent_wavevectors": 2, "frequency_cm-1": 49, "speed_km_per_s": 6.2, "lifetime_ps": 7.6, "percent_of_heat": 2.2}, {"branch": 3, "at": "q = (0, 0, 1/7)", "equivalent_wavevectors": 2, "frequency_cm-1": 41, "speed_km_per_s": 5.3, "lifetime_ps": 9.1, "percent_of_heat": 1.9}, {"branch": 1, "at": "q = (1/5, 0, 0)", "equivalent_wavevectors": 2, "frequency_cm-1": 22, "speed_km_per_s": 3.2, "lifetime_ps": 24, "percent_of_heat": 1.9}, {"branch": 3, "at": "q = (1/5, 1/15, −1/7)", "equivalent_wavevectors": 4, "frequency_cm-1": 65, "speed_km_per_s": 5.6, "lifetime_ps": 4.7, "percent_of_heat": 1.8}, {"branch": 2, "at": "q = (0, 1/15, 0)", "equivalent_wavevectors": 2, "frequency_cm-1": 21, "speed_km_per_s": 3.5, "lifetime_ps": 23, "percent_of_heat": 1.7}], "heat_capacity_weighted_anharmonic_linewidth_percent_of_frequency": 5.2, "cubic_forces_at_classical_thermal_displacements_percent_of_harmonic": 15, "four_phonon_percent_of_heat_carrying_phonons_scattering": 11, "tunnelling_percent_of_conductivity": 22}, "ground_state": {"method": "r²SCAN+U", "program": "dft", "energy_above_hull_meV_per_atom": 36, "magnetic_order": "antiferromagnetic"}, "notes_on_the_results": {"notes": ["The direction of the lowest principal value lies 16° from the normal to a and b.", "The conductivity would be 11% higher without four-phonon scattering, and 1% lower in the relaxation-time approximation.", "Our own correction for the longest sound waves, which phono3py's mesh samples poorly, gives 10% of the conductivity.", "The grains' walls are taken to scatter every phonon. The conductivity in grains includes 0.53 W/(m K) of tunnelling, which was calculated again with the walls' scattering added to the modes' widths. The values by axis within one grain include tunnelling.", "Tunnelling isn't calculated again for the mean values without four-phonon scattering and with one isotope of each element, but is held at 0.52 W/(m K).", "By the fitted force constants, the lowest optical mode at Γ is 101 cm⁻¹, moving the atoms mostly along b, with 76% of its kinetic energy on Mn and 13% on V; and the lowest mode of the waves that double the cell, at q = (0, 0, 1/2), is 59 cm⁻¹, moving the atoms mostly along b, with 41% of its kinetic energy on Nb, 30% on O and 23% on V. A mode can be low because its atoms are heavy, so these shares needn't show which atom is held most loosely.", "At 300 K its phonons are strongly damped. Heat then also shifts their frequencies, which is left out, and can change the value by a third or more.", "A separate calculation of its harmonic spectrum, by frozen waves, found no imaginary mode at its own wavevectors."]}, "run_times": {"this_property": ["Drawing of randomly displaced supercells: 2 s on 4 vCPUs (AMD EPYC).", "r²SCAN+U single point, 82 runs (spin-polarised): from 16 s (54 atoms, 16 k-points) to 2.5 min (90 atoms, 18 k-points) on 16 vCPUs, summing to 62 min.", "PBEsol+U single point (18 atoms, 54 k-points, spin-polarised): 25 s on 4 vCPUs (Intel Xeon).", "PBEsol+U single point (18 atoms, 200 k-points, spin-polarised): 21 s on 16 vCPUs (Intel Xeon).", "PBEsol+U relaxation (18 atoms, 54 k-points, spin-polarised, 7 steps): 9 s on 16 vCPUs (AMD EPYC).", "PBEsol+U single point with band energies, 3 runs (18 atoms, 200 k-points, spin-polarised): from 14 s (bands at 46 k-points) to 46 s (bands at 30 k-points) on 16 vCPUs, summing to 83 s.", "PBEsol+U DFPT permittivity and Born charges with their ground state (18 atoms, 80 k-points, further k-points of its own for the field's response, spin-polarised): 2.3 min on 16 vCPUs (Intel Xeon).", "phono3py and FourPhonon, phonon Boltzmann transport with three-phonon scattering and randomly sampled four-phonon processes, after a fit of force constants to given forces (9 atoms, 1,050 three-phonon q-points): 5.9 min on 16 vCPUs (AMD EPYC).", "Together these used 19 vCPU-hours."]}}